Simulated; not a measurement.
{"formula": "ScPSe2S2", "space_group": "P-1", "property": "electronic permittivity and Born charges", "method": {"name": "HSE06 perturbation theory, with the ions held, on the structure from r²SCAN+rVV10", "program": "dft", "known_error": "In our tests of HSE06 on 19 crystals without moments, the electronic permittivity was typically 2% from the measured one, and at worst 35% too low."}, "notes": ["The indices and the reflectance, at normal incidence, hold well below the gap and above the vibrations, and the polarisability is by Clausius and Mossotti's relation. A single permittivity is a mean over directions, and the single index and the reflectance follow from the mean electronic permittivity. The principal indices are listed lowest first, and the birefringence is their spread.", "Tensors have x along a and y in the plane of a and b, and a Born tensor is that of the atom at its site's listed position, with a row for each direction of the field. An element's sites are numbered in the structure's order.", "The structure's stability wasn't tested in HSE06.", "The remaining notes are on the crystal's structure and ground state.", "The gap in r²SCAN+rVV10 is typically 20 to 30% too narrow, by our tests."], "caution": "The crystal's structure or ground state is in some doubt; see the notes after the results.", "values": {"electronic_permittivity": 5.73, "refractive_index": 2.39, "principal_refractive_indices": [2.103, 2.474, 2.579], "birefringence": 0.476, "reflectance_below_the_gap": 0.169, "electronic_polarisability_Å3_per_formula_unit": 21.0, "electronic_permittivity_tensor": [[6.63, 0.09, -0.12], [0.09, 6.12, 0.11], [-0.12, 0.11, 4.44]], "born_charges_e": [{"site": "Sc", "mean": 3.07, "tensor": [[4.15, 0.27, -0.02], [-0.11, 3.22, 0.05], [0.2, 0.35, 1.84]]}, {"site": "P", "mean": 2.32, "tensor": [[3.6, 0.09, -0.06], [0.43, 2.18, 0.42], [-0.34, 0.17, 1.19]]}, {"site": "Se1", "mean": -1.27, "tensor": [[-1.46, -0.18, 0.01], [0.03, -1.71, -0.2], [-0.06, -0.07, -0.65]]}, {"site": "Se2", "mean": -1.28, "tensor": [[-1.65, -0.21, 0.23], [-0.45, -1.76, 0.45], [0.17, 0.12, -0.44]]}, {"site": "S1", "mean": -1.4, "tensor": [[-2.01, 0.14, -0.16], [0.15, -1.27, -0.4], [-0.1, -0.34, -0.93]]}, {"site": "S2", "mean": -1.43, "tensor": [[-2.63, -0.1, 0], [-0.06, -0.66, -0.33], [0.13, -0.23, -1.01]]}]}, "structure": {"cell": {"a": 6.4, "b": 6.719, "c": 6.862, "alpha": 83.04, "beta": 89.08, "gamma": 79.59}, "sites": [["Sc", "2i", 0.2113, 0.187, 0.0672], ["P", "2i", 0.317, 0.7793, 0.81], ["Se", "2i", 0.0702, 0.0563, 0.736], ["Se", "2i", 0.1186, 0.5475, 0.7796], ["S", "2i", 0.4111, 0.7853, 0.0946], ["S", "2i", 0.422, 0.2499, 0.3587]], "relaxed_in": "r²SCAN+rVV10", "starting_structure": "a calculated one from the Open Quantum Materials Database"}, "ground_state": {"method": "r²SCAN+rVV10", "program": "dft", "energy_above_hull_meV_per_atom": 10, "magnetic_order": "none"}, "notes_on_the_results": {"notes": ["Light that passes straight through the layers has indices of 2.471 and 2.577, which differ by 0.106.", "The remaining notes are on the crystal's structure and ground state.", "Another structure of this formula, one from OQMD in space group P-1 too but with its atoms arranged differently, lies 6 meV per atom below the crystal."]}, "run_times": {"this_property": ["HSE06 single point (12 atoms, 3×3×3 k-mesh): 16 s on 16 vCPUs (AMD EPYC).", "HSE06 DFPT permittivity and Born charges with their ground state (12 atoms, 3×3×3 k-mesh, 6×6×6 k-mesh for the field's response in a reduced basis, 384-point k-mesh for the sum of the electric susceptibility, 2×2×2 k-mesh for the exact exchange in that response): 28 min on 32 vCPUs (AMD EPYC).", "Together these used 15 vCPU-hours."]}}